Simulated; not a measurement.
{"formula": "CrPdAl2", "space_group": "P4/mmm", "property": "altermagnetism and spin splitting", "method": {"name": "r²SCAN", "program": "dft", "known_error": "Its classing of a given order agreed with a second analysis for all 137 antiferromagnets in our tests, so it is as sure as the calculated order and structure."}, "notes": ["The remaining notes are on the crystal's structure and ground state.", "r²SCAN puts the magnetic metals Cr, Fe and Co too low in energy beside many of their compounds, so one that has been made can seem unstable, most of all where that element is among its competing phases.", "r²SCAN can give a metal moments that are too large, or that the real one lacks, and can choose the wrong order."], "values": {"is_altermagnet": false, "largest_spin_moment_within_a_sphere_μB": 3.18}, "structure": {"cell": {"a": 4.372, "c": 3.004}, "sites": [["Cr", "1a", 0, 0, 0], ["Pd", "1c", 0.5, 0.5, 0], ["Al", "2e", 0, 0.5, 0.5]], "relaxed_in": "r²SCAN", "starting_structure": "a calculated one from the Alexandria database"}, "ground_state": {"method": "r²SCAN", "program": "dft", "energy_above_hull_meV_per_atom": 77, "magnetic_order": "antiferromagnetic"}, "notes_on_the_results": {"notes": ["In the calculated order, spins are opposed in all of the Cr–Cr pairs at 3.00 Å. The real crystal's pattern can be another.", "It isn't an altermagnet, since a translation takes one spin's atoms to the other's, which makes the two spins' bands the same at every k-point. None of the orders that were searched is one."]}}